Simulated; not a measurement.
{"formula": "Bi2S3", "space_group": "Pnma", "property": "relaxed structure and ground state", "method": {"name": "revPBE+D3", "program": "dft", "in_general": "The crystal is relaxed with density functional theory in a plane-wave PAW code, using revPBE+D3, with spin. That is revPBE, a GGA functional, with the D3(BJ) correction for dispersion forces. DFT starts from a learned potential's guess (PET-MAD or PET-OMat) where that lies near the starting structure, and from the starting structure too where the guess goes far. A few collinear magnetic orders are tried wherever a moment survives, and the relaxation keeps the starting symmetry unless such an order lowers it. All this is at 0 K, for perfectly ordered crystals, without zero-point energy, spin–orbit coupling or a Hubbard U.", "caveats": ["Spin–orbit coupling, which is left out, may narrow or close this gap. In our tests on 266 insulators with bismuth, pooled over methods from PBE and r²SCAN to hybrids and G₀W₀, it took 0.45 eV off the gap in the median, and up to 1.7."]}, "structure": {"cell": {"a": 10.999, "b": 3.957, "c": 10.863}, "sites": [["Bi", "4c", 0.0003, 0.25, 0.1755], ["Bi", "4c", 0.3299, 0.25, 0.9689], ["S", "4c", 0.0511, 0.25, 0.6292], ["S", "4c", 0.2199, 0.25, 0.3019], ["S", "4c", 0.3773, 0.25, 0.5587]], "relaxed_in": "revPBE+D3", "starting_structure": "a measured one from the Crystallography Open Database", "before_relaxation": {"space_group": "Pnma", "cell": {"a": 11.354, "b": 3.991, "c": 11.188}, "sites": [["Bi", "4c", 0.0167, 0.25, 0.1744], ["Bi", "4c", 0.3408, 0.25, 0.9659], ["S", "4c", 0.0492, 0.25, 0.6287], ["S", "4c", 0.2171, 0.25, 0.308], ["S", "4c", 0.3752, 0.25, 0.5575]]}}, "values": {"volume_Å3_per_atom": 23.64, "density_g_per_cm3": 7.22, "formation_energy_eV_per_atom": -0.487, "band_gap_eV": 1.17, "least_direct_gap_eV": 1.23, "magnetic_order": "none"}, "measured": ["Measured at an unlisted temperature: a = 11.354 Å, b = 3.991 Å and c = 11.188 Å (Kyono and Kimata, American Mineralogist 89, 932, 2004; COD 9003474). The relaxed volume is 6.7% smaller. In the measured cell, the relaxed fractional coordinates put every atom within 0.19 Å of its measured place."], "notes_on_the_results": {"notes": ["Relaxed Bi₂S₃: space group Pnma, 20 atoms in the primitive cell, 23.64 Å³ per atom, 7.22 g/cm³", "Neighbours: Bi1 has 7 S at 2.71 to 3.09 Å. Bi2 has 7 S at 2.66 to 3.17 Å. S1 has 5 Bi (1 at 2.66, 2 at 2.94 and 2 at 2.96 Å). S2 has 4 Bi (2 at 2.74, 1 at 2.78 and 1 at 3.09 Å). S3 has 5 Bi (2 at 2.71, 1 at 2.88 and 2 at 3.17 Å). The shortest Bi–Bi distance is 3.96 Å.", "The strongest bonds, judged by their lengths, began as layers and now form a three-dimensional network. A bond that joins them, Bi–S, has shortened from 3.41 to 3.09 Å.", "Formation energy: −0.487 eV per atom, from rhombohedral Bi (space group R-3m) and orthorhombic S₈ (space group Fddd).", "Magnetism: no moments survive from a start with parallel spins.", "Band gap (revPBE+D3): 1.17 eV, indirect, from a point near k = (0.22, 0, 0) to Γ. At their nearest, the two edges' k-points lie 0.13 Å⁻¹ apart. The least direct gap is 1.23 eV, at Γ. Spin–orbit coupling, which is left out, may narrow or close this gap. In our tests on 266 insulators with bismuth, pooled over methods from PBE and r²SCAN to hybrids and G₀W₀, it took 0.45 eV off the gap in the median, and up to 1.7. Here k is in the reciprocal axes of the conventional cell."]}, "run_times": {"this_calculation": ["revPBE+D3 single point (20 atoms, 20 k-points, spin-polarised): 25 s on 4 vCPUs (Intel Xeon).", "revPBE+D3 relaxation (20 atoms, 20 k-points, 11 steps): 1.8 min on 4 vCPUs (Intel Xeon).", "revPBE+D3 relaxation (20 atoms, 90 k-points, 4 steps): 26 s on 16 vCPUs (Intel Xeon).", "revPBE+D3 single point with band energies (20 atoms, 24 k-points, bands at 59 k-points): 12 s on 16 vCPUs (Intel Xeon).", "revPBE+D3 single point with band energies, 2 runs (20 atoms, 24 k-points): 12 s (bands at 10 k-points) and 14 s (bands at 17 k-points) on 4 vCPUs (Intel Xeon).", "s-dftd3, D3 dispersion energies at several volumes (20 atoms): 1 s on 4 vCPUs (AMD EPYC).", "Together these used 21 vCPU-minutes."]}}